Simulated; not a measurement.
{"formula": "FeF2", "space_group": "P4_2/mnm", "property": "lattice thermal conductivity", "of": {"temperature_K": 300}, "method": {"name": "the phonons' Boltzmann equation with three-phonon, four-phonon and isotope scattering but none by spins, and wave-like tunnelling between branches, on forces from r²SCAN+U", "program": "The DFT code, phono3py 4.13 and FourPhonon 1.3, with our own scripts for the force constants", "known_error": "In our test of r²SCAN near 300 K on 44 crystals that are bonded in three dimensions, it lay typically 13% above single crystals' measured values and 50% above polycrystals', and one in ten was off by a factor of 2. None of those was a metal or a magnet, or held hydrogen."}, "notes": ["The conductivity is a mean over directions, for the perfect lattice as it is at 0 K, whether or not that survives to this temperature.", "The force constants were fitted to the forces in 108 randomly displaced supercells, with Born charges found by perturbation theory with PBEsol+U, on the crystal as relaxed in that, with a U of 3.5 eV on Fe.", "The forces are those of the antiferromagnetic state that was calculated, at 0 K. Heat that the spins carry is left out, and so is their scattering of phonons. That scattering would lower the lattice's part, above all where the spins are disordered. In our test at 300 K, MnF₂, MnO and MnTe, and NiO and Fe₂O₃ with a U, came out at 0.7 to 1.4 times their measured conductivities, but Cr₂O₃ at 3.4 times.", "The strongest bonds set the cubic forces' share, which says little of a loosely held atom.", "The carriers' medians are weighted by the heat that each mode carries, and that of the free path needn't be the product of the other two. These medians follow whichever modes still carry the heat, so more scattering can raise them.", "Branches are counted from the lowest at each wavevector.", "The phonons' mesh has 2,057 wavevectors, and a listed mode's share of the heat is that of all its equivalent wavevectors together. The modes nearest Γ also stand for the longer waves that the mesh misses, so their shares, and those of the lowest frequencies, depend on the mesh.", "Tunnelling between branches is in the conductivity, and is left out of the shares of the heat and of the medians.", "The grains' walls are taken to scatter every phonon. The values by axis within one grain have the bulk crystal's tunnelling.", "The heat capacity and the diffusivity too are the vibrations' alone.", "Wavevectors q are in the reciprocal axes of the conventional cell.", "The remaining notes are on the crystal's structure and ground state.", "In our tests on five chlorides and bromides, the gap in r²SCAN with a U was up to 1.5 eV too narrow. We have tested no fluoride, whose gap may be several eV too narrow.", "r²SCAN+U can choose the wrong magnetic order, or give one to a crystal that really has none."], "caution": "The crystal's structure or ground state is in some doubt; see the notes after the results.", "structure": {"cell": {"a": 4.705, "c": 3.322}, "sites": [["Fe", "2a", 0, 0, 0], ["F", "4f", 0.3006, 0.3006, 0]], "relaxed_in": "r²SCAN+U (U = 2.5 eV on Fe)", "starting_structure": "a measured one from the Crystallography Open Database"}, "values": {"conductivity_W_per_m_K": 9.2, "conductivity_by_axis_W_per_m_K": {"a": 8.0, "b": 8.0, "c": 11}, "isotopically_pure_conductivity_W_per_m_K": 9.2, "conductivity_in_100_nm_grains_W_per_m_K": 7.1, "conductivity_by_axis_within_one_100_nm_grain_W_per_m_K": {"a": 6.2, "b": 6.2, "c": 8.9}, "frequency_below_which_heat_is_carried_in_100_nm_grains_cm-1": {"50%": 102, "90%": 226}, "percent_of_heat_by_the_lowest_three_branches_in_100_nm_grains": 57, "lattice_thermal_diffusivity_mm2_per_s": 3.1, "isochoric_heat_capacity_MJ_per_m3_K": 2.93, "heat_carriers": {"median_free_path_nm": 15, "median_speed_km_per_s": 2.8, "median_lifetime_ps": 5.0, "percent_of_heat_capacity_that_carries_half_the_heat": 3.4}, "frequency_below_which_heat_is_carried_cm-1": {"50%": 89, "90%": 200}, "percent_of_heat_by_frequency_cm-1": {"0 to 50": 24, "50 to 100": 34, "100 to 150": 20, "150 to 200": 12, "200 to 250": 4, "250 to 300": 3, "over 300": 2}, "percent_of_heat_by_branch": {"1": 31, "2": 22, "3": 11, "4": 11, "5": 4, "6": 3, "7 to 18": 17}, "modes_that_carry_the_most_heat": [{"branch": 1, "at": "q = (1/11, 0, 1/17)", "equivalent_wavevectors": 8, "frequency_cm-1": 23, "speed_km_per_s": 2.6, "lifetime_ps": 96, "percent_of_heat": 2.5}, {"branch": 3, "at": "q = (1/11, 0, 1/17)", "equivalent_wavevectors": 8, "frequency_cm-1": 52, "speed_km_per_s": 6.0, "lifetime_ps": 15, "percent_of_heat": 2.0}, {"branch": 3, "at": "q = (1/11, 0, 0)", "equivalent_wavevectors": 4, "frequency_cm-1": 34, "speed_km_per_s": 5.3, "lifetime_ps": 31, "percent_of_heat": 2.0}, {"branch": 3, "at": "q = (0, 0, 1/17)", "equivalent_wavevectors": 2, "frequency_cm-1": 38, "speed_km_per_s": 6.4, "lifetime_ps": 46, "percent_of_heat": 2.0}, {"branch": 1, "at": "q = (2/11, 1/11, 0)", "equivalent_wavevectors": 8, "frequency_cm-1": 38, "speed_km_per_s": 5.0, "lifetime_ps": 19, "percent_of_heat": 1.5}, {"branch": 1, "at": "q = (1/11, 0, 0)", "equivalent_wavevectors": 4, "frequency_cm-1": 18, "speed_km_per_s": 2.8, "lifetime_ps": 77, "percent_of_heat": 1.4}, {"branch": 2, "at": "q = (1/11, 0, 1/17)", "equivalent_wavevectors": 8, "frequency_cm-1": 33, "speed_km_per_s": 3.9, "lifetime_ps": 25, "percent_of_heat": 1.4}, {"branch": 2, "at": "q = (1/11, 0, 0)", "equivalent_wavevectors": 4, "frequency_cm-1": 28, "speed_km_per_s": 4.3, "lifetime_ps": 31, "percent_of_heat": 1.3}], "heat_capacity_weighted_anharmonic_linewidth_percent_of_frequency": 2.6, "cubic_forces_at_classical_thermal_displacements_percent_of_harmonic": 23, "four_phonon_percent_of_heat_carrying_phonons_scattering": 15, "tunnelling_percent_of_conductivity": 3}, "ground_state": {"method": "r²SCAN+U", "program": "dft", "energy_above_hull_meV_per_atom": 0, "magnetic_order": "antiferromagnetic"}, "notes_on_the_results": {"notes": ["The conductivity would be 19% higher without four-phonon scattering, and 1% higher in the relaxation-time approximation.", "Our own correction for the longest sound waves, which phono3py's mesh samples poorly, gives 7% of the conductivity.", "Tunnelling isn't calculated again for the mean values without four-phonon scattering, with one isotope of each element and in grains, but is held at 0.28 W/(m K).", "By the fitted force constants, the lowest optical mode at Γ is 66 cm⁻¹, moving the atoms mostly perpendicular to c, with 100% of its kinetic energy on F; and the lowest mode of the waves that double the cell, at M, is 69 cm⁻¹, moving the atoms mostly perpendicular to c, with 79% of its kinetic energy on Fe and 21% on F.", "A separate calculation of its harmonic spectrum, by frozen waves, found no imaginary mode at its own wavevectors.", "The remaining notes are on the crystal's structure and ground state.", "Only estimates put some other structures of this formula higher, so one may still be lower. They rest partly on a stored DFT result in the DFT code's r²SCAN+U+rVV10, shifted by a fit to the scale of the DFT code's r²SCAN+U, and partly on a structure that a learned potential relaxed, and DFT didn't."]}, "run_times": {"this_property": ["Drawing of randomly displaced supercells: 1 s on 4 vCPUs (AMD EPYC).", "r²SCAN+U single point, 110 runs (spin-polarised): from 22 s (18 atoms, 12 k-points) to 88 s (30 atoms, 12 k-points) on 4 vCPUs (AMD EPYC), summing to 91 min.", "r²SCAN+U single point, 2 runs (30 atoms, 16 k-points, spin-polarised): 19 to 30 s each on 16 vCPUs (AMD EPYC).", "PBEsol+U single point, 5 runs (6 atoms, spin-polarised): from 3 s (175 k-points) to 6 s (504 k-points) on 4 vCPUs (AMD EPYC), summing to 20 s.", "PBEsol+U search for the lowest filling of the orbitals, 2 runs (6 atoms, 45 k-points, spin-polarised, light settings): 2 to 4 s each on 4 vCPUs (AMD EPYC).", "PBEsol+U relaxation (6 atoms, 175 k-points, spin-polarised, 5 steps): 6 s on 4 vCPUs (AMD EPYC).", "PBEsol+U single point with band energies, 2 runs (6 atoms, 504 k-points, spin-polarised): 8 s (bands at 142 k-points) and 11 s (bands at 12 k-points) on 4 vCPUs (AMD EPYC).", "PBEsol+U DFPT permittivity and Born charges with their ground state (6 atoms, 200 k-points, 800-point k-mesh for the field's response in a reduced basis, 1,200-point k-mesh for the sum of the electric susceptibility, spin-polarised): 68 s on 16 vCPUs (AMD EPYC).", "phono3py and FourPhonon, phonon Boltzmann transport with three-phonon scattering and randomly sampled four-phonon processes, after a fit of force constants to given forces (6 atoms, 2,057 three-phonon q-points): 3.6 min on 16 vCPUs (Intel Xeon).", "Together these used 7.6 vCPU-hours."]}}